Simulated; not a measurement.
{"material": "amorphous Si₇₂Ca₁₇Y₁₁ oxynitride with 59% N", "nominal_atomic_percent": {"Ca": 7.17, "N": 34.11, "O": 23.71, "Si": 30.37, "Y": 4.64}, "how_its_cells_were_made": "The learned potential PET-MAD-S 1.6 cooled 6 melts of about 100 atoms (starting temperature 3700 to 4200 K) at 81 to 92 K/ps, with its pressure corrected to DFT's, to 45% of their starting temperature, and then to 300 K in a few ps. VASP, in r²SCAN+rVV10 without spin, then relaxed each glass's atoms and volume at 0 K. Springs kept the hot anions from pairing. So fast a quench leaves more disorder than a real glass has, and the composition may really crystallise or unmix.", "cell": "Number 5 of 6. One cell's values scatter about the glass's.", "atoms_in_the_cell": {"Ca": 8, "N": 34, "O": 23, "Si": 30, "Y": 4}, "structure": {"method": "A learned potential's quench, last relaxed in r²SCAN+rVV10 by our DFT code.", "cubic_cell_side_angstrom": 10.814, "positions_angstrom": {"Ca": [[9.85, 2.08, 5.19], [4.5, 1.42, 7.36], [7.63, 3.39, 0.08], [10.03, 0.7, 1.82], [2.52, 4.85, 1.84], [4.94, 3.08, 2.01], [7.69, 9.92, 6.58], [6.38, 6.26, 7.85]], "N": [[5.24, 7.34, 4.75], [10.23, 8.0, 10.66], [1.95, 10.71, 7.7], [10.45, 9.1, 7.36], [7.39, 3.03, 4.62], [7.14, 5.58, 3.17], [7.47, 8.52, 4.2], [8.25, 0.43, 4.0], [2.79, 0.46, 10.51], [3.04, 3.46, 8.2], [7.65, 3.76, 7.24], [8.84, 6.36, 7.34], [3.29, 6.54, 0.55], [5.82, 2.75, 9.13], [1.1, 9.83, 1.27], [3.68, 0.3, 5.45], [2.91, 2.87, 3.46], [10.33, 1.25, 7.43], [5.55, 7.5, 2.09], [9.19, 9.36, 2.06], [3.02, 0.38, 2.66], [4.76, 3.44, 5.99], [0.61, 6.94, 5.53], [0.29, 4.81, 0.93], [3.54, 3.18, 0.1], [10.02, 4.51, 5.57], [9.98, 6.88, 2.58], [0.92, 2.75, 9.78], [4.42, 4.96, 3.67], [7.23, 2.6, 2.19], [2.34, 4.61, 5.66], [1.31, 2.14, 1.37], [1.85, 5.79, 9.01], [10.48, 4.09, 8.21]], "O": [[7.91, 7.01, 0.83], [4.21, 5.93, 6.91], [6.22, 4.97, 0.79], [3.82, 9.19, 0.99], [3.47, 8.68, 6.71], [8.59, 2.25, 9.12], [6.85, 1.11, 7.25], [10.78, 10.56, 9.64], [9.58, 2.49, 0.6], [6.61, 5.37, 5.59], [6.14, 8.56, 7.5], [4.28, 10.09, 8.67], [1.5, 9.38, 5.27], [2.83, 7.64, 2.95], [5.08, 9.73, 3.47], [9.89, 8.98, 4.68], [4.62, 5.2, 9.4], [1.85, 8.88, 9.64], [9.35, 4.19, 2.91], [5.46, 1.36, 3.67], [0.88, 5.12, 3.55], [0.51, 1.26, 3.73], [4.2, 7.55, 8.99]], "Si": [[8.57, 9.62, 3.59], [4.25, 0.23, 3.87], [1.87, 1.69, 2.97], [4.62, 8.66, 7.93], [0.18, 10.62, 7.98], [0.17, 3.2, 0.59], [5.73, 5.85, 4.22], [4.39, 3.59, 9.51], [6.54, 3.76, 5.89], [9.27, 7.83, 1.27], [1.44, 4.17, 8.76], [7.09, 1.61, 3.6], [2.7, 10.23, 9.17], [7.76, 3.93, 3.15], [5.88, 8.36, 3.61], [3.57, 4.46, 6.91], [2.3, 2.06, 10.77], [2.72, 10.35, 1.2], [2.66, 10.1, 6.24], [3.87, 7.67, 1.6], [0.5, 9.28, 10.59], [3.59, 3.82, 4.59], [0.17, 8.54, 5.88], [0.7, 5.21, 5.21], [3.38, 6.31, 9.73], [10.47, 5.28, 2.39], [7.2, 2.38, 8.2], [6.65, 6.28, 1.59], [10.2, 2.42, 8.63], [9.24, 4.73, 7.09]], "Y": [[3.17, 6.96, 5.18], [0.76, 8.5, 3.02], [8.76, 6.67, 4.81], [10.62, 7.0, 8.66]]}}, "density": {"method": "The volume that VASP's r²SCAN+rVV10 gave after the learned potential's quench.", "known_error": "It was 4% from the measured density (root mean square) in 45 oxide glasses and dense films.", "g_per_cm3": 3.1}, "thermal_conductivity": {"method": "Calculated by the harmonic theory of Allen and Feldman, in r²SCAN+rVV10 without spin, by our plane-wave PAW DFT code. That relaxed the cell's atoms again at its volume, to 0.003 eV/Å, and found its force constants by perturbation theory, at 500 eV and Γ. They were interpolated to 4×4×4 wavevectors, with the long-ranged forces of the Born charges. A mode's diffusivity sums its couplings to the others by the heat flux, and we gave that sum's delta function a Gaussian's standard deviation of 1.5 meV, which is four spacings of the lower half of the modes. The modes have Bose–Einstein statistics, and the structure is frozen at every temperature. Anharmonicity, the long free paths of sound waves, any electrons' heat and a film's interfaces are left out.", "known_error": "It usually reads low, and it failed its check on films. For about 55 bulk oxide glasses at room temperature, it gave a median 0.8 of the measured value, and 0.65 to 1.1 for eight in ten. About a quarter of those were measured as diffusivities, which we multiplied by our own heat capacities. For 19 oxide and nitride films the median was 0.8 too, but that range was 0.5 to 1.6, and it predicted the changes between one laboratory's films no better than assuming none. In–Zn and In–Ga–Zn oxides read 0.45 to 0.75, and no oxide of Hf or Zr could be checked. Other temperatures are nearly unchecked, and the cold values can be much lower still, as Si₃N₄'s was at 100 K.", "at_300_k_w_per_m_k": 0.98, "along_x_y_and_z_at_300_k_w_per_m_k": [0.981, 1.01, 0.952], "by_temperature_w_per_m_k": {"100 K": 0.42, "150 K": 0.633, "200 K": 0.787, "250 K": 0.898, "300 K": 0.98, "400 K": 1.09, "500 K": 1.15, "600 K": 1.2}}, "dielectric_response": {"method": "Perturbation theory in r²SCAN+rVV10 by our DFT code, on a shifted 2×2×2 mesh, with the ions' part from the harmonic modes at Γ. One soft mode can dominate that part in a cell.", "known_error": "These weren't themselves checked against measurements. In 356 oxide cells both constants were a median 2% above those of a method in VASP, whose static constant erred by about 25% against measured oxides. That one was 1.6 to 1.8 times too high for five of nine films with much La or Zr, and only 0.4 to 0.6 of the four highest measured constants, those of Nb₂O₅, SrTa₂O₆, LaLuO₃ and a bismuth borate.", "electronic_dielectric_constant": 3.56, "static_dielectric_constant": 9.52, "mean_born_charges_e": {"Ca": 2.4, "N": -2.4, "O": -2.01, "Si": 3.15, "Y": 3.54}}, "run_times": ["r²SCAN+rVV10 relaxation, perturbation theory with a field and Allen–Feldman sums in our DFT code (99 atoms): 398 s on 16 vCPUs (AMD EPYC)."]}